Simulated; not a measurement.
{"material": "amorphous SiO₂/largely crystalline HfO₂ with an oxide layer of 75% W and 25% Lu", "family": "dipole layers between amorphous silica and largely crystalline hafnia", "design": {"dopant": "Lu", "codopant": "W", "share": 75}, "added_cations_1e14_per_cm2": {"Lu": 1.81, "W": 5.44}, "method": "Learned potentials made this structure. NEP89 quenched the two films, and PET-MAD relaxed them, and then, with every mass set to 25 u, melted the middle of the stack at 5000 K, held it at 3200 K for 4.5 ps, cooled it to 1400 K in 9 ps and then to 100 K, and relaxed it. r²SCAN at 500 eV (PAW, Γ point, dipole correction) then relaxed it for up to 12 steps, towards 0.12 eV/Å. Atoms tagged 0 stayed where the potentials put them, and those tagged 2 moved as one body. The undoped stacks' and crystalline oxides' values were calculated beforehand in the DFT code, with the same PAW files. A threshold shift is the vacuum step of a blank, which is the same stack with a layer of HfO₂, less this stack's.", "check_against_measurements": "This method missed its check: for six elements, differences between mean shifts were 0.32 V off, where 0.25 was allowed and predicting no change gives 0.44. That supports a large change's direction, and not its size. The other quantities are unchecked. No measured shift was compared for Lu. No measured shift was compared for W.", "limits": "There is no silicon channel, gate metal or fixed charge, and the layer was put at the interface by hand. The potentials have no explicit long-range electrostatics. PET-MAD's energies favour large dipoles more than r²SCAN's do, so it probably exaggerates differences between layers. The slab's free faces can set its gap. The melt's height is fixed by an assumed volume for each oxide, which the added thickness mostly repeats.", "note": "This is one small glass. Its step scatters from glass to glass by 0.6 to 1.2 V, depending on the layer, so only the mean of many is a prediction. A state's shares are as the DFT code divides it among the atoms, and another division would give other shares.", "zero_of_the_shifts": "The blank only adds HfO₂ to HfO₂, which should shift nothing, yet its vacuum step lies 0.26 ± 0.05 V from that of the stack with no layer, for an unknown cause. So the zero of these shifts is unsure by about that much, and those from the blank were mostly more negative than the measured ones. This layer's mean shift is negative from the blank and positive from the stack with no layer, so the calculation doesn't show which way it moves a threshold.", "threshold_shift_of_all_cells_V": {"mean": -0.038, "standard_error": 0.074, "cells": 126, "mean_from_the_stack_with_no_layer": 0.243}, "r2SCAN": {"vacuum_step_hafnia_less_silica_eV": 0.175, "slab_gap_eV": 2.2, "highest_filled_state_shares": {"O": 0.95, "Si": 0.0, "Hf": 0.05, "Lu": 0.0, "W": 0.0}, "lowest_empty_state_shares": {"O": 0.39, "Si": 0.01, "Hf": 0.02, "Lu": 0.01, "W": 0.58}, "threshold_shift_V": -1.173, "largest_force_left_eV_per_angstrom": 0.107, "dopants": {"Lu": {"effective_coordination_number": 6.28, "oxygen_bond_angstrom": 2.247, "share_of_its_oxygens_on_Si": 0.0, "share_of_its_oxygens_on_Hf": 0.69}, "W": {"effective_coordination_number": 4.71, "oxygen_bond_angstrom": 1.838, "share_of_its_oxygens_on_Si": 0.19, "share_of_its_oxygens_on_Hf": 0.42}}, "Si_O_Si_bridges": 45, "oxygens_on_one_Si": 6, "O_O_bonds": 0}, "structure_from_the_learned_potentials": {"cell_angstrom": [10.5, 10.5, 31.0], "elements": "O O Si Si Si Si O Si O O O Si O O O O O O O O Si Si Si Si O O O O O O O Si O O O O O O Si O Si O O O Si Si Si Si O O Si Si Si O O O Si O O O O O O Si Si Si O O O O O O Hf O O O Hf O Hf O O Hf Hf O Hf O O O O Hf O Hf Hf O O O O O O O O O O O O O O O O Hf O O Hf Hf O Hf O O O O Hf Hf Hf O Hf Hf Hf Hf O O O O O O Hf O O O O Hf Hf O O Hf O Lu O O W W O W O O O O O O O O O W O W O O O O Lu O W O O", "tags": "01000011111001110101001001000010001001101101101111101111101100010011000011211122222122212221112211222121211111121222211212121221121122211211212111111111111111111111111111111", "positions_angstrom": [[1.488, 1.186, 7.291], [3.413, 1.264, 10.379], [5.208, 3.607, 6.635], [2.001, 6.512, 8.856], [0.108, 1.765, 7.985], [2.524, 10.424, 7.065], [9.16, 3.335, 11.496], [7.74, 0.661, 12.458], [3.496, 3.183, 12.042], [2.659, 0.782, 12.941], [6.648, 1.889, 12.434], [10.142, 4.735, 8.285], [2.964, 9.984, 8.584], [9.842, 9.06, 10.867], [4.755, 9.516, 10.511], [7.611, 10.497, 13.952], [0.076, 7.246, 5.491], [5.946, 7.535, 12.102], [6.92, 10.474, 6.503], [5.237, 9.796, 13.159], [5.449, 0.636, 6.837], [6.545, 5.991, 6.776], [4.21, 4.619, 11.971], [3.738, 6.014, 6.5], [5.057, 3.62, 8.251], [6.79, 3.838, 10.149], [7.717, 6.801, 6.021], [5.443, 2.107, 6.158], [2.614, 6.814, 5.667], [1.752, 9.341, 6.133], [2.346, 7.092, 10.286], [5.653, 4.68, 9.314], [9.348, 0.839, 7.476], [1.266, 7.563, 7.86], [7.774, 7.624, 10.361], [9.539, 5.99, 7.465], [3.376, 6.123, 8.085], [3.362, 8.255, 12.355], [8.195, 4.37, 10.738], [9.103, 8.836, 6.606], [4.859, 8.767, 11.949], [10.356, 1.712, 9.601], [10.342, 3.314, 7.505], [9.307, 0.99, 12.096], [6.246, 3.038, 13.539], [9.23, 7.217, 6.42], [2.684, 1.87, 11.689], [7.507, 7.089, 11.857], [4.597, 5.114, 10.464], [9.089, 4.722, 9.474], [10.1, 2.072, 11.173], [4.172, 0.146, 9.462], [2.394, 7.042, 11.89], [7.828, 5.519, 11.82], [8.69, 7.764, 12.805], [0.844, 7.263, 12.347], [10.14, 8.367, 12.337], [7.96, 9.428, 8.7], [1.124, 2.272, 11.646], [7.417, 10.112, 11.238], [6.523, 4.466, 6.209], [3.907, 4.44, 6.072], [3.986, 0.092, 6.318], [8.292, 9.142, 10.242], [1.427, 7.761, 6.243], [8.323, 10.082, 7.274], [5.541, 4.363, 12.877], [3.089, 5.692, 12.467], [5.176, 6.732, 6.31], [1.083, 5.178, 8.896], [6.45, 5.825, 8.427], [5.37, 0.556, 8.457], [7.548, 1.155, 21.393], [0.977, 2.128, 18.863], [7.494, 4.263, 23.686], [2.669, 2.628, 20.97], [0.44, 8.961, 21.544], [8.99, 5.527, 21.882], [7.495, 8.044, 25.065], [0.5, 6.797, 23.484], [3.995, 4.268, 23.696], [5.745, 5.379, 23.97], [3.993, 8.047, 25.071], [9.354, 0.399, 21.779], [5.745, 0.135, 23.978], [0.495, 4.268, 23.696], [9.244, 1.498, 25.458], [4.583, 1.745, 17.534], [2.244, 1.503, 25.465], [3.994, 2.799, 25.089], [5.745, 1.5, 25.456], [4.308, 4.476, 21.063], [7.6, 7.123, 21.468], [2.651, 3.02, 16.436], [2.245, 9.195, 25.502], [2.245, 3.947, 25.509], [5.218, 2.617, 20.819], [0.297, 4.875, 19.32], [9.241, 3.943, 25.507], [0.498, 9.522, 23.686], [3.987, 1.55, 23.503], [2.4, 5.475, 18.208], [2.243, 6.752, 25.449], [3.827, 10.358, 19.764], [7.493, 1.545, 23.5], [5.788, 0.272, 21.896], [10.206, 3.092, 21.303], [6.376, 7.888, 14.832], [4.711, 9.909, 15.834], [9.114, 4.377, 20.327], [7.751, 2.883, 20.465], [3.983, 6.798, 23.485], [3.96, 1.146, 21.351], [0.497, 8.045, 25.07], [5.747, 9.191, 25.497], [2.245, 0.141, 23.983], [7.495, 9.518, 23.679], [5.835, 5.387, 21.846], [2.365, 5.156, 21.7], [3.993, 9.522, 23.686], [4.156, 8.403, 20.358], [0.494, 2.798, 25.09], [1.198, 3.727, 17.78], [9.246, 6.748, 25.438], [1.746, 6.158, 20.132], [9.245, 5.379, 23.97], [2.244, 5.385, 23.974], [0.874, 1.684, 20.825], [2.236, 8.017, 21.121], [5.748, 3.945, 25.508], [5.015, 4.483, 19.059], [2.043, 0.169, 21.867], [5.743, 6.751, 25.436], [0.496, 1.55, 23.503], [7.495, 2.796, 25.086], [3.859, 6.356, 20.059], [6.966, 0.657, 19.346], [9.243, 9.188, 25.496], [10.283, 3.737, 16.48], [4.353, 6.086, 18.027], [9.246, 0.135, 23.979], [0.21, 7.57, 19.811], [7.493, 6.791, 23.482], [8.344, 3.564, 16.211], [9.126, 8.296, 21.793], [6.314, 2.783, 18.837], [1.556, 8.863, 17.689], [4.111, 8.171, 18.321], [10.469, 8.866, 18.454], [6.125, 9.559, 14.806], [8.129, 6.335, 19.647], [4.48, 3.1, 16.242], [4.994, 2.495, 14.563], [8.518, 9.225, 19.069], [7.575, 3.285, 14.384], [0.225, 9.452, 13.441], [6.272, 3.404, 16.735], [9.44, 7.452, 17.508], [2.106, 10.402, 15.652], [0.42, 10.098, 19.827], [8.137, 4.398, 18.251], [1.316, 0.291, 14.148], [6.359, 6.84, 17.648], [8.048, 0.08, 17.909], [7.129, 9.88, 16.572], [8.168, 5.58, 16.068], [9.823, 10.277, 17.296], [8.216, 1.853, 17.444], [3.443, 10.127, 17.571], [4.34, 4.94, 16.315], [8.027, 6.272, 17.75], [0.326, 1.617, 14.499], [5.976, 8.145, 20.94]]}, "structure_after_r2SCAN": {"cell_angstrom": [10.5, 10.5, 31.0], "elements": "O O Si Si Si Si O Si O O O Si O O O O O O O O Si Si Si Si O O O O O O O Si O O O O O O Si O Si O O O Si Si Si Si O O Si Si Si O O O Si O O O O O O Si Si Si O O O O O O Hf O O O Hf O Hf O O Hf Hf O Hf O O O O Hf O Hf Hf O O O O O O O O O O O O O O O O Hf O O Hf Hf O Hf O O O O Hf Hf Hf O Hf Hf Hf Hf O O O O O O Hf O O O O Hf Hf O O Hf O Lu O O W W O W O O O O O O O O O W O W O O O O Lu O W O O", "tags": "01000011111001110101001001000010001001101101101111101111101100010011000011211122222122212221112211222121211111121222211212121221121122211211212111111111111111111111111111111", "positions_angstrom": [[1.488, 1.186, 7.291], [3.431, 1.308, 10.327], [5.208, 3.607, 6.635], [2.001, 6.512, 8.856], [0.108, 1.765, 7.985], [2.524, 10.424, 7.065], [9.197, 3.36, 11.468], [7.812, 0.695, 12.403], [3.558, 3.194, 12.039], [2.665, 0.783, 12.85], [6.74, 1.93, 12.341], [10.142, 4.735, 8.285], [2.964, 9.984, 8.584], [9.889, 9.05, 10.855], [4.761, 9.532, 10.508], [7.71, 10.536, 13.884], [0.076, 7.246, 5.491], [5.972, 7.546, 12.063], [6.92, 10.474, 6.503], [5.315, 9.828, 13.12], [5.449, 0.636, 6.837], [6.545, 5.991, 6.776], [4.254, 4.636, 11.972], [3.738, 6.014, 6.5], [5.057, 3.62, 8.251], [6.799, 3.846, 10.141], [7.717, 6.801, 6.021], [5.443, 2.107, 6.158], [2.614, 6.814, 5.667], [1.752, 9.341, 6.133], [2.36, 7.09, 10.281], [5.653, 4.68, 9.314], [9.348, 0.839, 7.476], [1.266, 7.563, 7.86], [7.822, 7.623, 10.352], [9.539, 5.99, 7.465], [3.376, 6.123, 8.085], [3.395, 8.268, 12.343], [8.204, 4.38, 10.731], [9.103, 8.836, 6.606], [4.893, 8.791, 11.953], [10.385, 1.709, 9.59], [10.342, 3.314, 7.505], [9.385, 1.007, 12.05], [6.375, 3.08, 13.462], [9.23, 7.217, 6.42], [2.72, 1.91, 11.648], [7.536, 7.102, 11.851], [4.601, 5.126, 10.45], [9.079, 4.733, 9.455], [10.152, 2.112, 11.152], [4.172, 0.146, 9.462], [2.427, 7.054, 11.891], [7.856, 5.533, 11.805], [8.722, 7.777, 12.791], [0.876, 7.262, 12.339], [10.18, 8.373, 12.342], [7.96, 9.428, 8.7], [1.178, 2.372, 11.583], [7.475, 10.135, 11.2], [6.523, 4.466, 6.209], [3.907, 4.44, 6.072], [3.986, 0.092, 6.318], [8.339, 9.141, 10.234], [1.427, 7.761, 6.243], [8.323, 10.082, 7.274], [5.611, 4.399, 12.832], [3.128, 5.705, 12.463], [5.176, 6.732, 6.31], [1.083, 5.178, 8.896], [6.45, 5.825, 8.427], [5.37, 0.556, 8.457], [7.839, 1.289, 21.23], [1.231, 2.249, 18.732], [7.794, 4.415, 23.513], [2.93, 2.746, 20.841], [0.761, 9.093, 21.41], [9.293, 5.694, 21.701], [7.794, 8.196, 24.892], [0.799, 6.949, 23.31], [4.294, 4.42, 23.522], [6.044, 5.531, 23.796], [4.292, 8.198, 24.897], [9.671, 0.586, 21.591], [6.044, 0.287, 23.804], [0.794, 4.419, 23.522], [9.544, 1.65, 25.284], [4.8, 1.893, 17.479], [2.543, 1.654, 25.292], [4.294, 2.95, 24.916], [6.044, 1.652, 25.282], [4.593, 4.613, 20.902], [7.928, 7.292, 21.301], [2.868, 3.108, 16.291], [2.544, 9.347, 25.328], [2.544, 4.099, 25.335], [5.478, 2.75, 20.628], [0.532, 5.016, 19.134], [9.54, 4.095, 25.334], [0.797, 9.673, 23.512], [4.286, 1.701, 23.329], [2.666, 5.552, 18.066], [2.542, 6.904, 25.275], [4.094, 10.457, 19.644], [7.792, 1.697, 23.327], [6.078, 0.422, 21.725], [10.49, 3.274, 21.142], [6.407, 7.924, 14.783], [4.836, 10.025, 15.776], [9.368, 4.515, 20.168], [8.028, 3.007, 20.305], [4.282, 6.949, 23.311], [4.243, 1.285, 21.196], [0.796, 8.197, 24.897], [6.046, 9.343, 25.324], [2.544, 0.293, 23.81], [7.794, 9.67, 23.506], [6.118, 5.504, 21.675], [2.64, 5.289, 21.527], [4.292, 9.674, 23.512], [4.445, 8.5, 20.22], [0.794, 2.95, 24.916], [1.42, 3.839, 17.632], [9.545, 6.9, 25.264], [2.006, 6.27, 19.966], [9.544, 5.53, 23.796], [2.544, 5.537, 23.801], [1.126, 1.83, 20.712], [2.513, 8.127, 20.947], [6.047, 4.096, 25.334], [5.311, 4.632, 18.892], [2.313, 0.287, 21.7], [6.042, 6.902, 25.262], [0.796, 1.702, 23.329], [7.794, 2.948, 24.912], [4.131, 6.479, 19.895], [7.234, 0.774, 19.183], [9.543, 9.34, 25.322], [10.519, 3.823, 16.312], [4.605, 6.2, 17.863], [9.545, 0.287, 23.805], [0.448, 7.675, 19.675], [7.792, 6.943, 23.308], [8.58, 3.672, 16.04], [9.414, 8.492, 21.634], [6.589, 2.916, 18.678], [1.779, 8.893, 17.528], [4.355, 8.288, 18.177], [10.705, 8.96, 18.332], [6.236, 9.609, 14.77], [8.365, 6.447, 19.467], [4.694, 3.183, 16.141], [5.179, 2.481, 14.477], [8.776, 9.35, 18.942], [7.746, 3.37, 14.22], [0.263, 9.458, 13.435], [6.512, 3.495, 16.561], [9.681, 7.576, 17.34], [2.217, 10.511, 15.571], [0.704, 10.206, 19.657], [8.39, 4.5, 18.07], [1.355, 0.331, 14.1], [6.61, 6.956, 17.475], [8.285, 0.173, 17.745], [7.312, 9.924, 16.448], [8.421, 5.688, 15.894], [10.055, 10.368, 17.133], [8.459, 1.933, 17.248], [3.598, 10.225, 17.515], [4.579, 5.021, 16.169], [8.275, 6.382, 17.578], [0.387, 1.685, 14.404], [6.272, 8.273, 20.78]]}, "run_times": ["melt and quench of 2 cells with the learned potential PET-MAD, 64 runs (173 atoms): 2,756 to 6,761 s each on 4 vCPUs (AMD EPYC, Intel Xeon).", "r²SCAN relaxation, 127 runs (173 atoms): 136 to 1,190 s each on 16 vCPUs (AMD EPYC, Intel Xeon).", "HSE06 single point, 4 runs (173 atoms): 491 to 932 s each on 16 vCPUs (AMD EPYC, Intel Xeon)."]}